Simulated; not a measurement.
{"formula": "ZrNb2Mn9", "space_group": "R-3m", "property": "relaxed structure and formation energy", "method": {"name": "r²SCAN", "program": "dft", "known_error": "On magnetic metals in our tests, it missed measured formation enthalpies by 0.08 eV per atom and volumes by 2% on average. Its competing phases and elements may have used any of our builds. Put on one zero, their energies agreed within 0.13 meV per atom in nine of ten, but about one magnetic run in fifty ended in another state."}, "notes": ["A learned potential took the relaxation's first steps, and DFT finished it. No distortion of lower symmetry was looked for, except any that an order of spins or orbitals brings, so the crystal may be unstable against one.", "In our tests the cohesive energies of 22 transition metals missed by 0.4 eV per atom on average, and a compound carries its elements' errors in proportion.", "The states at the Fermi level are averaged over about 0.1 eV.", "A label such as Mn1 counts that element's sites, in the structure's order.", "The formation energy is relative to ω-Zr (lower in r²SCAN than its usual form), bcc Nb and antiferromagnetic δ-Mn (lower in r²SCAN than its usual form).", "Our list of phases has no other structure of this formula, so none was compared.", "r²SCAN can give a metal moments that are too large, or that the real one lacks, and can choose the wrong order.", "r²SCAN's large moments on Mn made several metals' volumes over 5% too large in our tests."], "caution": "Some of these results are doubtful; see the notes after them.", "values": {"formation_energy_eV_per_atom": -0.01, "energy_above_hull_meV_per_atom": 60, "cohesive_energy_eV_per_atom": 3.98, "band_gap_eV": 0.0, "states_at_fermi_level_per_eV_per_atom": 0.61, "unenhanced_sommerfeld_coefficient_mJ_per_K2_per_mol_of_atoms": 1.43, "density_g_per_cm3": 7.14, "volume_Å3_per_atom": 14.95, "magnetic_order": "antiferromagnetic", "kind_of_order_is_decided_in_this_method": true, "net_moment_μB_per_formula_unit": 0.0, "dimensions_of_bonding": 3, "is_polar": false, "nearest_neighbours_Å": {"Mn–Mn": 2.45, "Nb–Mn": 2.87, "Zr–Mn": 2.92}, "neighbours": {"Zr": "18 Mn (6 at 2.92 and 12 at 3.28 Å) and 2 Nb at 3.45 Å", "Nb": "12 Mn (6 at 2.87, 3 at 2.93 and 3 at 2.98 Å), 3 Nb at 3.16 Å and 1 Zr at 3.45 Å", "Mn1": "6 Mn at 2.47 Å and 6 Nb at 2.98 Å [icosahedron]", "Mn2": "9 Mn (3 at 2.51, 3 at 2.60 and 3 at 2.92 Å) and 3 Zr at 2.92 Å", "Mn3": "7 Mn at 2.45 to 2.60 Å, 3 Nb (2 at 2.87 and 1 at 2.93 Å) and 2 Zr at 3.28 Å [icosahedron]"}, "lowest_mixture_of_other_formulas": [{"formula": "NbMn2", "space_group": "P6_3/mmc", "share_of_atoms": 0.5, "formation_energy_eV_per_atom": -0.055, "structure_is_from": "the Materials Project"}, {"formula": "ZrMn2", "space_group": "P6_3/mmc", "share_of_atoms": 0.25, "formation_energy_eV_per_atom": -0.171, "structure_is_from": "the Materials Project"}, {"formula": "Mn", "share_of_atoms": 0.25}], "energy_above_that_mixture_meV_per_atom": 60}, "structure": {"cell": {"a": 5.054, "c": 24.321}, "sites": [["Zr", "3a", 0, 0, 0], ["Nb", "6c", 0, 0, 0.1419], ["Mn", "3b", 0, 0, 0.5], ["Mn", "6c", 0, 0, 0.3368], ["Mn", "18h", 0.1619, 0.8381, 0.2472]], "relaxed_in": "r²SCAN", "before_relaxation": {"source": "a calculated one from the Alexandria database", "space_group": "R-3m", "cell": {"a": 4.793, "c": 23.72}, "sites": [["Zr", "3a", 0, 0, 0], ["Nb", "6c", 0, 0, 0.1409], ["Mn", "3b", 0, 0, 0.5], ["Mn", "6c", 0, 0, 0.3384], ["Mn", "18h", 0.1611, 0.8389, 0.2492]]}}, "notes_on_the_results": {"notes": ["The hull is built from a list of measured and predicted phases of these elements, in the same method. Most of those were relaxed by a learned potential and then loosely by DFT, which in a few left the potential's cell as it was. Where a further search of such a phase's structure and magnetic order ended lower and lowers the hull, that result counts.", "In its magnetic order, a distortion strains the crystal by up to 1.1% and shifts atoms by up to 0.09 Å, which is averaged out in the structure that is given."]}, "run_times": {"relaxation_and_ground_state": ["The learned potential PET-OMat, first guess at the structure, which DFT may not use (12 atoms): 8 s on 4 vCPUs (AMD EPYC).", "r²SCAN single point, 21 runs (12 atoms): from 11 s (256 k-points, light settings) to 34 s (256 k-points, spin-polarised, light settings) on 4 vCPUs (AMD EPYC), summing to 7.8 min.", "r²SCAN single point, 52 runs (spin-polarised): from 12 s (12 atoms, 256 k-points, light settings) to 89 s (24 atoms, 270 k-points) on 16 vCPUs, summing to 22 min.", "r²SCAN relaxation, 9 runs (spin-polarised): from 19 s (12 atoms, 256 k-points, 7 steps) to 2.2 min (24 atoms, 128 k-points, 9 steps) on 16 vCPUs (AMD EPYC), summing to 7.3 min.", "r²SCAN single point, 4 runs (12 atoms, spin-polarised): from 39 s (256 k-points, light settings) to 7.1 min (64 k-points) on 4 vCPUs (AMD EPYC), summing to 9.4 min.", "r²SCAN single point with band energies (24 atoms, 270 k-points, bands at 180 k-points, spin-polarised): 2.2 min on 16 vCPUs (AMD EPYC).", "Together these used 9.6 vCPU-hours."]}}